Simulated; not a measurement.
{"formula": "Bi10Se3", "space_group": "R-3m", "property": "surface energy and work function", "of": {"face": "(1 0 -1 1)", "termination": "Se, with Bi at 0.62 Å and Bi at 1.20 Å beneath it as cut"}, "method": {"name": "r²SCAN+rVV10 on a slab", "program": "dft", "known_error": "In our r²SCAN tests, work functions were 0.2 eV too low on average and up to 0.7 (37 faces of 16 crystals), and five elements' mean surface energies within 21% of measurement; compounds' are untested."}, "notes": ["The surface stress is rough: in our test on one face of a metal, it went from 0.8 to 1.9 N/m with the mesh and the thickness.", "Layers, chains or molecules can stay where the learned potential left them, with forces under the limit, so the outer atoms' moves are unsure.", "The cut isn't flat, but goes round some atoms.", "The slab is bare and stoichiometric. A learned potential (PET-OMat) chose its cut and starting positions, from which r²SCAN+rVV10 relaxed it, with its middle held. A reconstruction may have been missed, and no other thickness was tried.", "The values leave out spin–orbit coupling."], "caution": "The crystal's structure or ground state is in some doubt; see the notes after the results.", "structure": {"cell": {"a": 4.392, "c": 76.649}, "sites": [["Bi", "6c", 0, 0, 0.0728], ["Bi", "6c", 0, 0, 0.1499], ["Bi", "6c", 0, 0, 0.2387], ["Bi", "6c", 0, 0, 0.3103], ["Bi", "6c", 0, 0, 0.4615], ["Se", "3a", 0, 0, 0], ["Se", "6c", 0, 0, 0.3752]], "relaxed_in": "r²SCAN+rVV10", "starting_structure": "a calculated one, made by putting other elements into a structure from the Materials Project or the Crystallography Open Database and relaxing it with the learned potential PET-OMat", "slab": {"atoms": 39, "thickness_A": 11.4, "surface_cell": {"a": 4.39, "b": 25.68, "gamma": 94.9}}}, "values": {"surface_energy_J_per_m2": 0.57, "work_function_eV": 4.25, "tensile_surface_stress_averaged_over_directions_N_per_m": 0.7, "outer_atoms_move_out_from_slab_middle_A": {"Se": -0.44}}, "ground_state": {"method": "r²SCAN+rVV10", "program": "dft", "energy_above_hull_meV_per_atom": 8, "magnetic_order": "none"}, "notes_on_the_results": {"notes": ["The cut breaks 7.1 Bi–Se (2.92 to 3.47 Å) and 3.6 Bi–Bi (3.03 to 3.04 Å) bonds per nm², besides 4.4 Bi–Bi (3.61 Å) contacts, for the two new faces together.", "The remaining notes are on the crystal's structure and ground state.", "The ground state's bands, in r²SCAN+rVV10, touch or overlap only slightly, and that functional can close a real gap.", "Spin–orbit coupling takes the ground state's density of states at the Fermi level from 0.07 to 0.11 per eV per atom."]}, "run_times": {"this_property": ["The learned potential PET-OMat, first guess at the structure, which DFT may not use (13 atoms): 7 s on 4 vCPUs (Intel Xeon).", "The learned potential PET-OMat, screening and relaxations of candidate slabs, 4 runs: from 66 s (at most 112 atoms, 1 face) to 4.8 min (at most 112 atoms, 15 faces) on 16 vCPUs, summing to 9.7 min.", "r²SCAN+rVV10 relaxation in a fixed cell, 2 runs (13 atoms, 81 k-points, cell with vacuum): 15 s (7 steps) and 22 s (5 steps) on 16 vCPUs (AMD EPYC).", "r²SCAN+rVV10 single point, 3 runs (13 atoms): from 24 s to 53 s (both of those: 169 k-points, cell with vacuum) on 4 vCPUs, summing to 2.0 min.", "r²SCAN+rVV10 relaxation in a fixed cell, 2 runs (39 atoms, 18 k-points, cell with vacuum, 7 steps): 2.1 min each on 16 vCPUs (AMD EPYC).", "r²SCAN+rVV10 single point, 4 runs: from 59 s (13 atoms, 702 k-points) to 1.8 min (39 atoms, 39 k-points, cell with vacuum) on 16 vCPUs, summing to 5.2 min.", "Together these used 5.4 vCPU-hours.", "These runs were for 4 cuts of its faces together."]}}